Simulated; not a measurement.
{"formula": "SrCaTi2Ge2O10", "space_group": "P2_1", "property": "large polarons", "method": {"name": "r²SCAN, by Fröhlich's model and Feynman's solution of it, from the band masses, the Born charges and the vibrations at Γ", "program": "dft", "known_error": "In our tests on six simple semiconductors and halides, the electrons' coupling lay within 20% of the value that follows from measurements in five (listed by Devreese, arXiv:cond-mat/0004497) and was half of it in CuCl (whose measured phonon we took from memory), and holes, edges of d or f bands and compounds of Pb, Bi or Po weren't tested."}, "notes": ["Masses are in electron masses, at the polar phonons' energy from each band edge, and α is the Fröhlich coupling. The model leaves out short-range forces, which can trap a carrier whatever its α.", "Here k is in the reciprocal vectors of the cell that is given.", "The remaining notes are on the crystal's structure and ground state.", "In a wide-gap oxide of Ti, V, Nb, Ta, Mo or W, the gap in r²SCAN is typically 0 to 15% below the measured edge of absorption, by our tests."], "caution": "Some of these results are doubtful; see the notes after them.", "values": {"electron_frohlich_coupling": 3.27, "electron_polaron_binding_meV": 263, "electron_polaron_mass_m_e": 3.5, "hole_frohlich_coupling": 5.69, "hole_polaron_binding_meV": null, "hole_polaron_mass_m_e": null, "mean_longitudinal_polar_phonon_meV": 77}, "structure": {"cell": {"a": 6.735, "b": 8.977, "c": 7.19, "beta": 113.66}, "sites": [["Sr", "2a", 0.248, 0, 0.0056], ["Ca", "2a", 0.2493, 0.3458, 0.5018], ["Ti", "2a", 0.2441, 0.6729, 0.7568], ["Ti", "2a", 0.2561, 0.6686, 0.2636], ["Ge", "2a", 0.2511, 0.356, 0.001], ["Ge", "2a", 0.2507, 0.9876, 0.5023], ["O", "2a", 0.05, 0.2383, 0.8344], ["O", "2a", 0.0655, 0.1117, 0.3301], ["O", "2a", 0.1388, 0.8773, 0.6378], ["O", "2a", 0.1596, 0.4618, 0.1558], ["O", "2a", 0.25, 0.604, 0.5], ["O", "2a", 0.2499, 0.7288, 0.9998], ["O", "2a", 0.3424, 0.4627, 0.8467], ["O", "2a", 0.3625, 0.876, 0.3674], ["O", "2a", 0.4363, 0.1136, 0.6704], ["O", "2a", 0.4502, 0.2372, 0.167]], "relaxed_in": "r²SCAN", "starting_structure": "a calculated one from the Materials Project"}, "ground_state": {"method": "r²SCAN", "program": "dft", "energy_above_hull_meV_per_atom": 0, "magnetic_order": "none"}, "notes_on_the_results": {"notes": ["ε∞ is 4.23 and ε₀ is 28.4, and 1/ε∞ − 1/ε₀, as a mean over directions, is 0.197. The longitudinal polar modes that screen most lie between 46 and 105 meV.", "Electrons, at Γ: the conductivity mass is 1.6, and α uses ⟨√m⟩² = 1.5. Summed over the polar modes, α is 3.27, and with a mean phonon of 77 meV the length √(ħ/2mω) is 5.8 Å. The polaron is bound by 263 meV, and its mass is 3.5. So heavy a carrier, with so short a length, may really be a small polaron, which this model doesn't describe.", "Holes, at a point near k = (0.42, 0, −0.38): the conductivity mass is 3.4, and α uses ⟨√m⟩² = 4.5. Summed over the polar modes, α is 5.69, and with a mean phonon of 77 meV the length √(ħ/2mω) is 3.3 Å. The polaron is bound by 484 meV, and its mass is 30. With the band's anisotropy, the coupling adds to the polaron's mass, to first order, as α = 7.64 would in a round band. By direction and band, the masses run from about 1.4 to 14 or more, so one mass stands for them only roughly. The polaron's binding and mass count as no value, since so strongly coupled a carrier may well trap itself and hop, which a large polaron's model doesn't describe.", "Each band within 0.12 eV of an edge is calculated out to 0.4 Å⁻¹ from it, and interpolated smoothly between the calculated directions. The conductivity mass is from the carriers' mean squared speed in those bands, by Boltzmann's weights. Their kT is set to two fifths of the phonons' energy, so that a parabolic band's current would be carried at that energy.", "For the coupling and the range of masses, a band is taken as a parabola in each direction, which understates α and the polaron's mass where it flattens further out. Where it doesn't reach the phonons' energy, the parabola is fitted where it comes nearest to that, and is rough. In the coupling, a split-off band counts by its Boltzmann factor at 300 K, or is left out if it's over 0.04 eV away and flat in some direction. A polaron's mass is the conductivity mass times the factor that Feynman's whole solution gives for the ellipsoid that best fits its band."]}, "run_times": {"this_property": ["r²SCAN DFPT Γ-point phonons, permittivity and Born charges with their ground state (32 atoms, 24 k-points, further k-points of its own for the field's response): 8.3 min on 4 vCPUs (AMD EPYC 9R45).", "r²SCAN single point with band energies, 2 runs (32 atoms, 24 k-points): 27 s (bands at 105 k-points) and 44 s (bands at 197 k-points) on 16 vCPUs (AMD EPYC).", "r²SCAN single point with band energies (32 atoms, 24 k-points, bands at 1 k-point): 41 s on 4 vCPUs (Intel Xeon).", "Together these used 55 vCPU-minutes."]}}